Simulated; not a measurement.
{"formula": "Mn2Ni3Ir3", "space_group": "Pmmm", "property": "magnetic ground state among collinear orders", "method": {"name": "r²SCAN", "program": "dft", "known_error": "On metals of V to Ni other than oxides and halides in our tests, it told rightly whether a magnet has a net moment or is an antiferromagnet in 82 of 96, made strong magnets' net moments 14% too large on average, and gave moments to 13 of 22 that have no magnetic order. Its competing phases and elements may have used any of our builds. Put on one zero, their energies agreed within 0.13 meV per atom in nine of ten, but about one magnetic run in fifty ended in another state."}, "notes": ["The moments are spins alone, and a site's is that within a sphere whose radius is about 0.4 of its atom's shortest bond.", "A label such as Ni1 counts that element's sites, in the structure's order.", "The values with spin–orbit coupling rest on a further run, with no atom moved and the spins started along c. All the others leave it out.", "The polarisation is averaged over about 0.1 eV.", "Moments that are too large can reverse the polarisation's sign, as they do in iron.", "In our tests r²SCAN made most magnetic metals' net moments too large, a few by over half. A weak moment can be several times too large, and even a large one may not be real."], "caution": "Some of these results are doubtful; see the notes after them.", "values": {"magnetic_order": "ferromagnetic", "kind_of_order_is_decided_in_this_method": false, "net_moment_μB_per_formula_unit": 7.75, "magnetisation_T": 0.9, "site_moments_μB": {"Mn": 3.33, "Ni1": 0.52, "Ni2": 0.43, "Ir1": -0.16, "Ir2": 0.18, "Ir3": -0.11}, "spin_polarisation_at_fermi_level_percent": 40, "with_spin_orbit": {"sizes_of_spin_moments_μB": {"Mn": 3.34, "Ni": {"from": 0.4, "to": 0.52}, "Ir": 0.13}, "net_spin_moment_μB_per_formula_unit": 7.76}, "without_it_on_the_same_k_points": {"sizes_of_spin_moments_μB": {"Mn": 3.33, "Ni": {"from": 0.42, "to": 0.54}, "Ir": {"from": 0.09, "to": 0.2}}, "net_spin_moment_μB_per_formula_unit": 7.82}, "list_of_orders": [{"order": "parallel spins", "energy_meV_per_magnetic_atom": 0}, {"order": "spins opposed in none of the Mn–Mn pairs at 3.53 Å, none at 3.65 Å and 1/4 at 3.74 Å", "energy_meV_per_magnetic_atom": 6.9}, {"order": "spins opposed in none of the Mn–Mn pairs at 3.53 Å, all at 3.65 Å and none at 3.74 Å", "energy_meV_per_magnetic_atom": 10.2}, {"order": "spins opposed in none of the Mn–Mn pairs at 3.53 Å, none at 3.65 Å and half at 3.74 Å", "energy_meV_per_magnetic_atom": 29}, {"order": "spins opposed in all of the Mn–Mn pairs at 3.53 Å, all at 3.65 Å and half at 3.74 Å", "energy_meV_per_magnetic_atom": 31}]}, "structure": {"cell": {"a": 3.734, "b": 3.74, "c": 7.195}, "sites": [["Mn", "2q", 0, 0, 0.2459], ["Ni", "1b", 0.5, 0, 0], ["Ni", "2t", 0.5, 0.5, 0.2455], ["Ir", "1d", 0.5, 0, 0.5], ["Ir", "1e", 0, 0.5, 0], ["Ir", "1g", 0, 0.5, 0.5]], "relaxed_in": "r²SCAN", "starting_structure": "a calculated one from the Alexandria database"}, "ground_state": {"method": "r²SCAN", "program": "dft", "energy_above_hull_meV_per_atom": 65}, "notes_on_the_results": {"notes": ["By their coarse meshes of k-points, the list's energies can be several meV off.", "The magnetic order is undecided, since the lowest states are too close to rank with confidence. One of them has opposed spins and no net moment, and the values are for another.", "This is the lowest state found from 18 collinear starts. The list's distances and energies, per magnetic atom, are from rougher runs with fewer k-points, on the structure relaxed from parallel spins. With the two compared states relaxed and with the full k-points, the best other state lies 3.1 meV per magnetic atom higher. The best other state turns over less often than the simplest orders do, as with two layers up and two down, or unevenly, as with one spin in four. Against parallel spins, the lowest of the simplest lies at +26 meV per magnetic atom with the full k-points. The list leaves out further states, from +33 up. The atoms that count as magnetic here are all of the Mn and 1/3 of the Ni."]}}